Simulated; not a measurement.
{"formula": "Ca6SeS5", "space_group": "C2/m", "property": "electronic permittivity and Born charges", "method": {"name": "HSE06 perturbation theory, with the ions held, on the structure from r²SCAN", "program": "dft", "known_error": "In our tests of HSE06 on 19 crystals without moments, the electronic permittivity was typically 2% from the measured one, and at worst 35% too low."}, "notes": ["The indices and the reflectance, at normal incidence, hold well below the gap and above the vibrations, and the polarisability is by Clausius and Mossotti's relation. A single permittivity is a mean over directions, and the single index and the reflectance follow from the mean electronic permittivity. The principal indices are listed lowest first, and the birefringence is their spread.", "Tensors have x along a and y in the plane of a and b, and a Born tensor is that of the atom at its site's listed position, with a row for each direction of the field. An element's sites are numbered in the structure's order.", "The structure's stability wasn't tested in HSE06.", "The remaining notes are on the crystal's structure and ground state.", "The gap in r²SCAN is typically 20 to 30% too narrow, by our tests."], "caution": "Some of these results are doubtful; see the notes after them.", "values": {"electronic_permittivity": 4.54, "refractive_index": 2.13, "principal_refractive_indices": [2.129, 2.13, 2.13], "birefringence": 0.001, "reflectance_below_the_gap": 0.13, "electronic_polarisability_Å3_per_formula_unit": 36.6, "electronic_permittivity_tensor": [[4.54, 0, 0], [0, 4.54, 0], [0, 0, 4.54]], "born_charges_e": [{"site": "Ca1", "mean": 2.31, "tensor": [[2.34, 0, -0.03], [0, 2.29, 0], [-0.03, 0, 2.32]]}, {"site": "Ca2", "mean": 2.31, "tensor": [[2.3, 0.02, 0.01], [0.02, 2.33, 0.02], [0.01, 0.02, 2.31]]}, {"site": "Se", "mean": -2.18, "tensor": [[-2.18, 0, 0], [0, -2.18, 0], [0, 0, -2.17]]}, {"site": "S1", "mean": -2.34, "tensor": [[-2.34, 0, 0.01], [0, -2.32, 0], [0.01, 0, -2.35]]}, {"site": "S2", "mean": -2.34, "tensor": [[-2.35, 0, 0], [0, -2.35, 0], [0, 0, -2.33]]}, {"site": "S3", "mean": -2.34, "tensor": [[-2.33, 0, -0.01], [0, -2.34, 0], [-0.01, 0, -2.35]]}]}, "structure": {"cell": {"a": 7.027, "b": 12.169, "c": 7.025, "beta": 109.48}, "sites": [["Ca", "4i", 0.2548, 0, 0.7464], ["Ca", "8j", 0.2461, 0.3303, 0.7476], ["Se", "2a", 0, 0, 0], ["S", "2d", 0, 0.5, 0.5], ["S", "4g", 0, 0.3334, 0], ["S", "4h", 0, 0.166, 0.5]], "relaxed_in": "r²SCAN", "starting_structure": "a calculated one from the Alexandria database"}, "ground_state": {"method": "r²SCAN", "program": "dft", "energy_above_hull_meV_per_atom": 5, "magnetic_order": "none"}, "notes_on_the_results": {"notes": ["Those differ slightly, which adds to the error of any difference between the runs, and can by itself fail a check.", "The field's first k-mesh was too coarse, so HSE06's response is from a finer one."]}, "run_times": {"this_property": ["HSE06 single point (12 atoms, 8 k-points): 8 s on 16 vCPUs (AMD EPYC).", "HSE06 DFPT permittivity and Born charges with their ground state (12 atoms, 8 k-points): 6.3 min on 16 vCPUs (Intel Xeon).", "r²SCAN DFPT permittivity and Born charges with their ground state (12 atoms, 8 k-points): 85 s on 4 vCPUs (Intel Xeon).", "r²SCAN DFPT permittivity and Born charges with their ground state (12 atoms, 36 k-points, further k-points of its own for the field's response): 21 s on 16 vCPUs (AMD EPYC).", "HSE06 DFPT permittivity and Born charges with their ground state (12 atoms, 36 k-points, further k-points of its own for the field's response): 2.1 min on 32 vCPUs (Intel Xeon).", "Together these used 3.0 vCPU-hours."]}}